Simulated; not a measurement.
{"formula": "InGa3P4", "space_group": "P-43m", "property": "point defect", "of": {"defect": "P on Ga's site"}, "method": {"name": "r²SCAN supercell at one k-point, searched from several starting structures in PBEsol, corrected for its size, and set against HSE06's band edges", "program": "VASP 6.6.1, with our DFT code for the band edges and the permittivity, and pydefect 0.10.1 for the correction", "known_error": "This sort of defect wasn't checked systematically, but donors' levels deeper than 0.1 eV were 0.4 eV from measured ones on average, and anion vacancies' 0.6 eV; formation energies were 0.5 eV off for Schottky and Frenkel pairs, nearly all in halides, and a like calculation of neutral oxygen vacancies was 0.8 eV off."}, "notes": ["The remaining notes are on the crystal's structure and ground state.", "The gap in r²SCAN is typically 20 to 30% too narrow, by our tests."], "caution": "Some of these results are doubtful; see the notes after them.", "values": {"host_band_gap_eV": 2.04, "stable_charges": [2, 1, 0, -1, -2], "transition_levels": [{"charges": "+2/+1", "above_valence_band_eV": 0.94, "below_conduction_band_eV": 1.11}, {"charges": "+1/0", "above_valence_band_eV": 1.2, "below_conduction_band_eV": 0.85}, {"charges": "0/-1", "above_valence_band_eV": 1.66, "below_conduction_band_eV": 0.38}, {"charges": "-1/-2", "above_valence_band_eV": 2.04, "below_conduction_band_eV": 0.01}], "formation_energy_with_fermi_level_at_valence_band_top_eV": {"+2": 0.0, "+1": 0.94, "0": 2.13, "-1": 3.8, "-2": 5.83}, "formation_energy_with_fermi_level_in_mid_gap_eV": 1.96, "growth_for_these_energies": {"favours_the_defect": "most", "chemical_potentials_from_elements_at_0_K_eV": {"P": 0.0, "Ga": -1.05}, "in_equilibrium_with": ["the phases into which the crystal would decompose, in its place", "elemental P", "solid InP from the Materials Project"]}, "opposite_growth": {"chemical_potentials_from_elements_at_0_K_eV": {"P": -0.76, "Ga": -0.3}, "in_equilibrium_with": ["the phases into which the crystal would decompose, in its place", "elemental In", "solid GaP from the Materials Project"], "adds_to_formation_energy_eV": 1.51}, "unpaired_electrons": {"+2": 0, "+1": 1, "0": 0, "-1": 1, "-2": 0}, "capture_of_a_carrier": {"charge_before": 2, "captures": "electron", "zero_phonon_line_eV": 1.11, "relaxation_energy_eV": 0.3, "mean_phonon_energy_meV": 33, "huang_rhys_factor": 9.1, "classical_barrier_to_nonradiative_capture_eV": 0.55, "emission_peak_if_radiative_eV": 0.81, "emission_width_at_300_K_eV": 0.31}}, "structure": {"cell": {"a": 5.566}, "sites": [["In", "1a", 0, 0, 0], ["Ga", "3c", 0, 0.5, 0.5], ["P", "4e", 0.2602, 0.2602, 0.2602]], "relaxed_in": "r²SCAN", "starting_structure": "an ordered model of a disordered alloy, made by putting other elements into a structure from the Materials Project or the Crystallography Open Database and relaxing it with the learned potential PET-OMat"}, "ground_state": {"method": "r²SCAN", "program": "our DFT code", "energy_above_hull_meV_per_atom": 25, "magnetic_order": "none"}, "repeats": [{"of": "the study of a defect", "report": ["With r²SCAN, our DFT code recomputed the charge states that are stable or nearly so, on VASP's structures, with its own PAW files and elemental energies. The conditions of growth, the permittivity and HSE06's shift of the band edges weren't recomputed. Our DFT code's orbitals weren't examined, so VASP's runs decide which states count, and which of them move with a band edge. VASP's values are in brackets. Counting from the valence-band top, it has (+2/+1) at 0.93 eV (0.94 eV); (+1/0) at 1.19 eV (1.20 eV); (0/−1) at 1.67 eV (1.66 eV); (−1/−2) at 2.03 eV (2.04 eV). The defect's formation energy in mid-gap is 1.95 eV (1.96 eV), and its emission peaks at 0.81 eV (0.81 eV). The band is 0.31 eV wide (0.31 eV) at 300 K, but that keeps the phonons' energy from VASP's forces. The light is that of the transition that was picked from VASP's levels, and its relaxation is 0.30 eV (0.30 eV)."], "run_times": {"this_calculation": ["Our DFT code, r²SCAN single point, 7 runs (48 atoms, 1 k-point): from 13 s to 30 s (spin-polarised, charged cell) on 4 vCPUs (AMD EPYC), summing to 2.4 min.", "pydefect, finite-size charge corrections, 5 runs: 2 s each on 4 vCPUs (Intel Xeon), summing to 10 s.", "Our DFT code, r²SCAN single point with band energies (8 atoms, 108 k-points, bands at 26 k-points): 8 s on 4 vCPUs (AMD EPYC).", "Together these used 11 vCPU-minutes."]}}], "notes_on_the_results": {"notes": ["Charges from +2 to −2 were calculated, in a supercell of 48 atoms whose images lie 9.6 Å apart. There, at one mean-value k-point, away from Γ, VASP relaxed 14 defect structures with PBEsol, and then, with r²SCAN, the best at each charge that the defect held. A relaxation stops, often at its first step in the second functional, once it is predicted to gain under 4 meV more in the first or 8 meV in the second, and that gain is counted. One that runs out of steps may have up to 50 meV left. The size correction (after Kumagai and Oba) uses a static permittivity of 11.9.", "Aligned by the mean electrostatic potential, HSE06's valence-band top lies 0.25 eV below r²SCAN's, and its conduction-band bottom 0.20 eV above r²SCAN's, whose gap is 1.59 eV with the supercell's settings. Unless it is said below, a deep level stays put while those edges move, so its depth changes by that edge's shift.", "At a charge of +2, it has 4 P at 2.25 Å, where Ga had 4 P at 2.38 Å. At a charge of +1, with one unpaired electron and 64% of the atoms' spin on three P, it has 4 P at 2.30 to 2.40 Å, where Ga had 4 P at 2.38 Å. At a charge of 0, it has 3 P at 2.22 to 2.28 Å, where Ga had 4 P at 2.38 Å, and lies 1.2 Å off the site. At a charge of −1, with one unpaired electron and 61% of the atoms' spin on two P, it has 3 P at 2.22 to 2.48 Å, where Ga had 4 P at 2.38 Å, and lies 1.0 Å off the site. At a charge of −2, it has 2 P at 2.19 Å, where Ga had 4 P at 2.38 Å, and lies 0.9 Å off the site.", "These energies put the crystal 25 meV per atom above its competing phases of other formulas, which is within the functional's error, so it is taken as level with them, which narrows the chemical potentials' range or fixes them.", "At a charge of +2 the defect can capture an electron from the conduction-band bottom, which frees 1.11 eV. The atoms then move, by 2.4 amu^½ Å in mass-weighted distance, and give 0.30 eV to phonons, so the emission peaks at 0.81 eV. Of that relaxation, 0.04 eV is the correction for the cell's size, mostly for the ions' polarisation beyond it. The motion and its forces are only those within the cell. By the forces that set off that motion, the phonons' mean energy is 33 meV, and so the Huang–Rhys factor is 9.1. That makes the band 0.23 eV wide at half its height in the cold, and 0.31 eV at 300 K. The two states' parabolas cross 0.55 eV up, which is the classical barrier to capture without light. Any error in HSE06's gap passes into these energies. Stiff modes rule the phonons' mean energy, so the Huang–Rhys factor is a lower bound. In our tests in GaN, this method's emission peaks were 0.15 to 0.9 eV too low.", "That near the conduction-band bottom, and at so high a charge, (−1/−2) may not lie in the gap at all, given the error of the correction for the cell's size.", "The level (−1/−2) lies inside r²SCAN's own conduction band, and would leave the gap if it moved with that edge to HSE06's. Only the nearest neighbours are listed, so longer bonds may be left out."]}, "run_times": {"this_property": ["Our DFT code, r²SCAN single point (8 atoms, 54 k-points): 6 s on 4 vCPUs (AMD EPYC).", "Our DFT code, HSE06 single point with band energies (8 atoms, 54 k-points, bands at 1 k-point): 13 s on 16 vCPUs (AMD EPYC).", "Our DFT code, r²SCAN single point with band energies (8 atoms, 108 k-points, bands at 4 k-points): 6 s on 4 vCPUs (AMD EPYC).", "Our DFT code, r²SCAN DFPT Γ-point phonons, permittivity and Born charges with their ground state (8 atoms, 5×5×5 k-mesh, 7×7×7 k-mesh for the density and further k-points of its own for the field's response): 20 s on 16 vCPUs (AMD EPYC).", "pydefect, finite-size charge corrections, 17 runs: 2 to 3 s each on 4 vCPUs, summing to 36 s.", "Its runs, timed or not, include those on the perfect crystal, and any on an element, but not those behind its hull of competing phases."]}}